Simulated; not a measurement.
{"formula": "C6H4CaN2O5", "space_group": "P2_1/c", "property": "refractive index and optical absorption", "method": {"name": "r²SCAN+rVV10 by independent particles, moved to HSE06's gap, without excitons, local fields, phonons or spin–orbit coupling", "program": "dft", "known_error": "In our tests on 54 crystals with direct gaps over 1.2 eV, it missed the refractive index measured below the gap by 3% on average, while Abbe numbers were about a quarter too high, and absorption near the edge was often only half the measured."}, "notes": ["Local fields, which are strong in a molecule or a molecular ion, would lower the index most along its bonds, and can halve the birefringence, though they hardly changed a carbonate's.", "Coordinates of k are in the reciprocal axes of the conventional cell.", "The remaining notes are on the crystal's structure and ground state.", "The gap in r²SCAN+rVV10 is typically 20 to 30% too narrow, by our tests."], "values": {"refractive_index_at_long_wavelengths": 1.71, "electronic_permittivity": 2.94, "refractive_index_at_589_nm": 1.75, "refractive_index_at_589_nm_by_polarisation": {"at 24° from a": 1.54, "at 48° from c": 1.81, "along b": 1.87}, "birefringence_at_long_wavelengths": 0.297, "birefringence_at_589_nm": 0.33, "abbe_number": 27, "onset_of_direct_absorption_at_1_per_μm_eV": 4.34, "onset_above_band_gap_eV": 0.19, "onset_of_direct_absorption_at_10_per_μm_eV": 4.64, "direct_absorption_at_589_nm_per_μm": 0, "efficiency_of_an_ideal_solar_cell_0.5_μm_thick_by_direct_absorption_percent": 0.0}, "structure": {"cell": {"a": 6.744, "b": 12.01, "c": 10.282, "beta": 113.39}, "sites": [["Ca", "4e", 0.1394, 0.0847, 0.4028], ["C", "4e", 0.0654, 0.6866, 0.7729], ["C", "4e", 0.1602, 0.73, 0.3923], ["C", "4e", 0.2037, 0.5456, 0.456], ["C", "4e", 0.2992, 0.7408, 0.0303], ["C", "4e", 0.349, 0.5748, 0.591], ["C", "4e", 0.351, 0.6228, 0.0843], ["O", "4e", 0.0573, 0.2251, 0.8454], ["O", "4e", 0.1222, 0.5873, 0.7986], ["O", "4e", 0.1976, 0.5621, 0.0836], ["O", "4e", 0.2966, 0.1992, 0.6045], ["O", "4e", 0.4556, 0.0945, 0.3675], ["N", "4e", 0.1132, 0.6231, 0.3575], ["N", "4e", 0.3966, 0.6809, 0.6268], ["H", "4e", 0.1594, 0.0403, 0.9248], ["H", "4e", 0.2632, 0.2251, 0.0727], ["H", "4e", 0.406, 0.2, 0.7035], ["H", "4e", 0.4261, 0.5132, 0.6729]], "relaxed_in": "r²SCAN+rVV10", "starting_structure": "a measured one from the Crystallography Open Database"}, "ground_state": {"method": "r²SCAN+rVV10", "program": "dft", "energy_above_hull_meV_per_atom": 193, "magnetic_order": "none"}, "notes_on_the_results": {"notes": ["Every transition is moved up by 1.23 eV, which makes the least direct gap 4.15 eV, as in HSE06. That is also its band gap.", "The transition across r²SCAN+rVV10's least direct gap, at the zone-boundary point k = (0.5, 0, 0), is forbidden or nearly so: its Kane energy 2|p|²/m is under 0.01 eV. The first transition at that point whose mean Kane energy is 1 eV or more lies 1.46 eV higher.", "Some polarisation reaches 1 per μm at 4.32 eV, and at 4.58 eV all of them do, a spread of 0.26 eV. The first polarisation lies along b and the last nearly perpendicular to the bc plane, 90° apart.", "Up to 11 eV, the mean ε₂, smoothed by 0.1 eV, has peaks of 3.4 at 5.6 eV, 1.7 at 7.2 eV and 2.3 at 8.5 eV.", "The onsets share the error of HSE06's gap. In our tests on crystals other than halides to which it gave 4 to 6 eV, HSE06 missed 14 measured band gaps by 0.4 eV on average, nearly always too narrow, and 28 edges of absorption by as much, either way."]}, "run_times": {"this_property": ["HSE06 single point with band energies (72 atoms, 12 k-points, bands at 6 k-points): 39 s on 32 vCPUs (AMD EPYC).", "r²SCAN+rVV10 single point with independent-particle optics (72 atoms, 24 k-points, 356 bands, k·p interpolation between the k-points): 80 s on 16 vCPUs (AMD EPYC).", "r²SCAN+rVV10 single point with independent-particle optics (72 atoms, 24 k-points, 1 k-point for the optics, 123 empty bands): 44 s on 16 vCPUs (AMD EPYC).", "Together these used 54 vCPU-minutes."]}}